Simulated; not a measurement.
{"formula": "Sr4CaO5", "space_group": "I4/m", "property": "point defect", "of": {"defect": "Cl on O's site", "site": ["O", "2b", 0, 0, 0.5]}, "method": {"name": "r²SCAN supercell at one k-point, searched from several starting structures in PBEsol, corrected for its size, and set against HSE06's band edges", "program": "VASP 6.6.1, with our DFT code for the band edges and the permittivity, and pydefect 0.10.1 for the correction", "known_error": "Twenty donors' levels were 0.15 eV from measured ones on average, but the seven deeper than 0.1 eV were 0.4 off and the worst 1.4; formation energies were 0.5 eV off for Schottky and Frenkel pairs, nearly all in halides, and a like calculation of neutral oxygen vacancies was 0.8 eV off."}, "notes": ["Charges from +1 to −1 were calculated, in a supercell of 50 atoms whose images lie 9.5 Å apart. There, at one mean-value k-point, away from Γ, VASP relaxed eleven defect structures with PBEsol, and then, with r²SCAN, the best at each charge that the defect held. A relaxation stops, often at its first step in the second functional, once it is predicted to gain under 4 meV more in the first or 8 meV in the second, and that gain is counted. One that runs out of steps may have up to 50 meV left. The size correction (after Kumagai and Oba) uses a static permittivity of 18 to 23 by axis. Of two sites it is on the one that is lowest at a charge of +1, by 0.06 eV in PBEsol. Its other charges were started only there, and on another site its levels may differ.", "The remaining notes are on the crystal's structure and ground state.", "The gap in r²SCAN is typically 20 to 30% too narrow, by our tests."], "caution": "Some of these results are doubtful; see the notes after them.", "structure": {"cell": {"a": 8.044, "c": 5.101}, "sites": [["Sr", "8h", 0.2021, 0.3995, 0], ["Ca", "2a", 0, 0, 0], ["O", "2b", 0, 0, 0.5], ["O", "8h", 0.0952, 0.7102, 0]], "relaxed_in": "r²SCAN", "starting_structure": "a calculated one from the Alexandria database"}, "values": {"host_band_gap_eV": 4.89, "stable_charges": [1, 0], "further_charges_may_be_stable": true, "transition_levels": [{"charges": "+1/0", "above_valence_band_eV": 4.87, "below_conduction_band_eV": 0.02, "kind": "shallow donor"}], "formation_energy_with_fermi_level_at_valence_band_top_eV": {"+1": -2.59, "0": 2.28}, "formation_energy_with_fermi_level_in_mid_gap_eV": -0.15, "growth_for_these_energies": {"favours_the_defect": "most", "chemical_potentials_from_elements_at_0_K_eV": {"Cl": -4.38, "O": -5.95}, "in_equilibrium_with": ["the phases into which the crystal would decompose, in its place", "elemental Sr", "solid SrO from the Materials Project", "solid Sr₄OCl₆ from the Materials Project"]}}, "ground_state": {"method": "r²SCAN", "program": "our DFT code", "energy_above_hull_meV_per_atom": 20, "magnetic_order": "none"}, "notes_on_the_results": {"notes": ["Aligned by the mean electrostatic potential, HSE06's valence-band top lies 0.74 eV below r²SCAN's, and its conduction-band bottom 0.32 eV above r²SCAN's, whose gap is 3.83 eV with the supercell's settings. Unless it is said below, a deep level stays put while those edges move, so its depth changes by that edge's shift.", "The level (+1/0) is shallow: no deeper state of its electron was found by a search that began in PBEsol, and a hydrogen-like model with a calculated band mass of 0.53 free-electron masses binds it by roughly 0.02 eV.", "At a charge of +1, it has 4 Sr at 2.76 Å and 2 Ca at 2.76 Å, where O had 4 Sr at 2.53 Å and 2 Ca at 2.55 Å.", "These energies put the crystal 20 meV per atom above its competing phases of other formulas, which is within the functional's error, so it is taken as level with them, which narrows the chemical potentials' range or fixes them.", "At a charge of −1 the extra electrons spread widely from each of the search's usual starting structures that settled in PBEsol, whose conduction band lies too low. So four distorted starting structures were relaxed again at a k-point where that band lies 0.66 eV higher. None gave a settled structure with those electrons localised in the gap. A DX centre isn't ruled out.", "Cl₂ and O₂ are taken as no richer than at 1000 K and 1 bar, and all else is at 0 K. With the Fermi level less than 2.59 eV above the valence-band top its energy is below zero, so it would form until it had pushed the Fermi level back.", "Only the nearest neighbours are listed, so longer bonds may be left out. HSE06 often makes so wide a gap too narrow, by a few tenths of an eV or, in the widest, by over 2 eV, so levels may lie further from one edge or both than is given, and one just inside the true gap may be missed. The edges' error also passes into the formation energies of charged states, and of those with a shallow or localised carrier."]}, "run_times": {"this_property": ["Our DFT code, r²SCAN single point (10 atoms, 48 k-points): 6 s on 4 vCPUs (AMD EPYC).", "Our DFT code, HSE06 single point with band energies (10 atoms, 45 k-points, bands at 2 k-points): 27 s on 16 vCPUs (AMD EPYC).", "Our DFT code, r²SCAN single point with band energies (10 atoms, 6×6×6 k-mesh, bands at 4 k-points): 10 s on 4 vCPUs (AMD EPYC).", "Our DFT code, r²SCAN DFPT Γ-point phonons, permittivity and Born charges with their ground state (10 atoms, 48 k-points, further k-points of its own for the field's response): 15 s on 16 vCPUs (AMD EPYC).", "pydefect, finite-size charge corrections, 10 runs: 2 to 3 s each on 4 vCPUs (AMD EPYC), summing to 27 s.", "Its runs, timed or not, include those on the perfect crystal, and any on an element, but not those behind its hull of competing phases."]}}